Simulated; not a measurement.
{"material": "amorphous SiO₂/largely crystalline HfO₂ with an oxide layer of 50% Ce and 50% Mg", "family": "dipole layers between amorphous silica and largely crystalline hafnia", "design": {"dopant": "Ce", "codopant": "Mg", "share": 50}, "added_cations_1e14_per_cm2": {"Ce": 3.63, "Mg": 3.63}, "method": "Learned potentials made this structure. NEP89 quenched the two films, and PET-MAD relaxed them, and then, with every mass set to 25 u, melted the middle of the stack at 5000 K, held it at 3200 K for 4.5 ps, cooled it to 1400 K in 9 ps and then to 100 K, and relaxed it. r²SCAN at 500 eV (PAW, Γ point, dipole correction) then relaxed it for up to 12 steps, towards 0.12 eV/Å. Atoms tagged 0 stayed where the potentials put them, and those tagged 2 moved as one body. The undoped stacks' and crystalline oxides' values were calculated beforehand in the DFT code, with the same PAW files. A threshold shift is the vacuum step of a blank, which is the same stack with a layer of HfO₂, less this stack's.", "check_against_measurements": "This method missed its check: for six elements, differences between mean shifts were 0.32 V off, where 0.25 was allowed and predicting no change gives 0.44. That supports a large change's direction, and not its size. The other quantities are unchecked. No measured shift was compared for Ce.", "limits": "There is no silicon channel, gate metal or fixed charge, and the layer was put at the interface by hand. The potentials have no explicit long-range electrostatics. PET-MAD's energies favour large dipoles more than r²SCAN's do, so it probably exaggerates differences between layers. The slab's free faces can set its gap. The melt's height is fixed by an assumed volume for each oxide, which the added thickness mostly repeats.", "note": "This is one small glass. Its step scatters from glass to glass by 0.6 to 1.2 V, depending on the layer, so only the mean of many is a prediction. A state's shares are as the DFT code divides it among the atoms, and another division would give other shares.", "zero_of_the_shifts": "The blank only adds HfO₂ to HfO₂, which should shift nothing, yet its vacuum step lies 0.26 ± 0.05 V from that of the stack with no layer, for an unknown cause. So the zero of these shifts is unsure by about that much, and those from the blank were mostly more negative than the measured ones.", "threshold_shift_of_all_cells_V": {"mean": -0.422, "standard_error": 0.064, "cells": 125, "mean_from_the_stack_with_no_layer": -0.147}, "r2SCAN": {"vacuum_step_hafnia_less_silica_eV": -0.629, "slab_gap_eV": 1.439, "highest_filled_state_shares": {"Si": 0.0, "O": 0.94, "Hf": 0.05, "Mg": 0.01, "Ce": 0.0}, "lowest_empty_state_shares": {"Si": 0.0, "O": 0.04, "Hf": 0.0, "Mg": 0.0, "Ce": 0.96}, "threshold_shift_V": -0.612, "largest_force_left_eV_per_angstrom": 0.085, "dopants": {"Ce": {"effective_coordination_number": 4.85, "oxygen_bond_angstrom": 2.217, "share_of_its_oxygens_on_Si": 0.5, "share_of_its_oxygens_on_Hf": 0.44}, "Mg": {"effective_coordination_number": 4.65, "oxygen_bond_angstrom": 2.05, "share_of_its_oxygens_on_Si": 0.44, "share_of_its_oxygens_on_Hf": 0.67}}, "Si_O_Si_bridges": 40, "oxygens_on_one_Si": 16, "O_O_bonds": 0}, "structure_from_the_learned_potentials": {"cell_angstrom": [10.5, 10.5, 29.0], "elements": "Si Si O O O O Si Si O Si Si Si O O Si O O O O O Si Si Si O Si Si O O Si Si O Si O O O O O Si Si O O O O O O O O O O O Si O Si O O O Si O O O Si O O O O O O O O Si Si O O O O O Hf Hf Hf O O O Hf O O O O O Hf O Hf O Hf O O O O Hf O O Hf O Hf Hf Hf O O Hf Hf O Hf O O O O O Hf O O O O O Hf Hf Hf O Hf O Hf O O O O O O Hf O O O O O Hf O Hf Mg Ce Ce O Ce Mg O Mg O O O O O Ce O O Mg O O O", "tags": "11101110100010000010101010011111000100001110011001001010010111100110010111211111121212222121212112221222111211222212111221212112221111222222112111111111111111111111", "positions_angstrom": [[4.337, 7.859, 16.688], [8.044, 1.098, 9.311], [1.939, 5.725, 9.728], [2.651, 1.291, 7.36], [1.741, 9.346, 13.715], [3.827, 6.795, 12.782], [3.134, 9.989, 13.189], [8.625, 1.405, 6.251], [3.272, 0.943, 17.489], [2.862, 2.906, 7.291], [1.826, 6.92, 8.644], [10.411, 3.842, 6.201], [2.604, 4.556, 13.553], [6.499, 3.457, 7.524], [7.624, 4.631, 7.568], [4.256, 3.054, 6.369], [7.015, 5.874, 6.744], [8.949, 10.359, 5.828], [4.427, 9.114, 13.632], [7.37, 8.236, 5.703], [1.046, 4.626, 14.089], [3.783, 0.12, 7.398], [2.693, 4.334, 10.097], [3.461, 9.398, 6.367], [4.885, 7.586, 13.782], [7.291, 8.768, 8.909], [8.755, 1.414, 7.894], [0.727, 6.226, 14.34], [0.121, 0.367, 10.946], [8.043, 3.861, 10.358], [0.282, 1.603, 12.026], [3.892, 5.123, 12.753], [2.096, 7.242, 5.498], [6.136, 8.044, 8.019], [7.091, 1.838, 5.765], [7.971, 5.5, 16.158], [9.135, 4.276, 7.114], [0.604, 6.722, 5.985], [6.324, 7.329, 6.555], [3.176, 3.6, 8.749], [5.644, 7.762, 17.71], [3.132, 7.378, 17.674], [7.352, 2.414, 9.981], [7.843, 4.937, 9.132], [9.776, 2.42, 5.619], [7.427, 8.018, 10.319], [1.813, 8.263, 9.637], [1.421, 3.504, 6.784], [3.222, 7.095, 7.82], [9.617, 3.474, 10.492], [3.409, 7.758, 6.342], [8.639, 8.682, 7.95], [7.643, 1.536, 14.806], [4.869, 7.239, 5.833], [3.099, 9.812, 11.516], [10.0, 7.893, 5.72], [8.78, 8.806, 6.301], [7.992, 8.917, 16.222], [7.026, 10.352, 9.157], [7.55, 4.703, 11.632], [0.278, 3.177, 11.562], [9.926, 6.679, 11.426], [1.683, 3.324, 10.803], [5.224, 0.85, 7.173], [3.758, 9.966, 8.859], [1.358, 0.311, 9.882], [3.855, 4.672, 11.181], [0.204, 5.249, 5.364], [0.657, 6.54, 7.602], [2.565, 9.719, 9.965], [5.748, 2.313, 6.652], [9.225, 0.57, 10.233], [6.387, 0.445, 14.985], [5.973, 0.593, 17.823], [7.892, 2.322, 23.63], [0.965, 2.369, 20.031], [7.468, 5.653, 18.287], [4.647, 4.17, 19.44], [4.6, 7.6, 19.565], [3.589, 9.42, 19.33], [0.605, 3.696, 15.267], [2.643, 5.827, 23.624], [9.993, 7.426, 19.511], [10.334, 2.325, 23.573], [5.281, 4.879, 13.49], [7.894, 5.821, 23.625], [2.636, 9.326, 23.628], [10.288, 7.578, 21.616], [9.039, 7.574, 23.203], [0.842, 0.769, 18.008], [6.452, 9.322, 22.103], [3.613, 5.91, 19.798], [9.04, 0.571, 23.205], [0.87, 5.778, 20.025], [7.565, 4.069, 21.814], [8.567, 3.957, 18.128], [8.893, 9.254, 19.702], [3.786, 0.573, 23.203], [5.038, 0.572, 21.618], [7.567, 0.57, 21.817], [2.106, 2.485, 18.33], [5.039, 7.571, 21.616], [3.786, 7.575, 23.2], [3.789, 4.074, 23.205], [9.997, 0.481, 19.498], [8.365, 7.467, 18.143], [6.173, 2.28, 19.929], [1.203, 5.827, 22.097], [7.438, 9.329, 18.167], [6.124, 5.936, 19.849], [6.452, 5.821, 22.102], [7.566, 7.573, 21.815], [5.038, 4.072, 21.62], [10.29, 0.573, 21.617], [0.933, 9.179, 19.617], [10.335, 5.826, 23.57], [2.028, 9.616, 17.79], [3.421, 0.85, 14.011], [3.204, 4.155, 18.017], [2.316, 7.577, 21.809], [2.318, 0.576, 21.812], [0.696, 9.056, 16.379], [6.452, 2.319, 22.103], [7.444, 2.222, 18.326], [1.2, 9.326, 22.098], [3.646, 2.306, 19.715], [4.754, 0.599, 19.448], [10.33, 9.326, 23.573], [1.203, 2.325, 22.1], [2.641, 2.326, 23.629], [0.338, 6.8, 17.753], [3.867, 9.361, 16.345], [8.83, 5.723, 19.836], [6.123, 9.32, 19.904], [5.077, 9.322, 23.571], [9.04, 4.07, 23.201], [5.083, 2.322, 23.577], [5.085, 5.826, 23.576], [7.888, 9.322, 23.636], [2.317, 4.075, 21.814], [4.665, 7.028, 15.327], [10.028, 4.027, 19.598], [10.289, 4.071, 21.615], [4.524, 0.822, 15.725], [2.041, 5.764, 18.366], [9.734, 7.524, 16.041], [0.834, 7.57, 12.546], [0.61, 3.845, 17.925], [7.902, 6.78, 11.946], [7.573, 9.312, 14.395], [6.049, 4.108, 17.906], [9.628, 3.742, 16.454], [0.155, 4.213, 12.767], [7.98, 2.385, 16.205], [8.762, 0.536, 14.229], [8.911, 2.228, 19.806], [9.373, 8.236, 13.806], [6.254, 4.189, 15.303], [7.176, 2.802, 13.928], [6.485, 7.702, 13.517], [10.39, 10.156, 13.81], [4.854, 2.744, 15.785], [8.531, 0.524, 18.039], [0.025, 9.556, 11.842]]}, "structure_after_r2SCAN": {"cell_angstrom": [10.5, 10.5, 29.0], "elements": "Si Si O O O O Si Si O Si Si Si O O Si O O O O O Si Si Si O Si Si O O Si Si O Si O O O O O Si Si O O O O O O O O O O O Si O Si O O O Si O O O Si O O O O O O O O Si Si O O O O O Hf Hf Hf O O O Hf O O O O O Hf O Hf O Hf O O O O Hf O O Hf O Hf Hf Hf O O Hf Hf O Hf O O O O O Hf O O O O O Hf Hf Hf O Hf O Hf O O O O O O Hf O O O O O Hf O Hf Mg Ce Ce O Ce Mg O Mg O O O O O Ce O O Mg O O O", "tags": "11101110100010000010101010011111000100001110011001001010010111100110010111211111121212222121212112221222111211222212111221212112221111222222112111111111111111111111", "positions_angstrom": [[4.472, 7.319, 16.509], [8.118, 1.026, 9.333], [2.028, 5.76, 9.774], [2.651, 1.291, 7.36], [2.034, 8.768, 13.635], [4.044, 6.456, 12.65], [3.333, 9.592, 13.121], [8.625, 1.405, 6.251], [3.403, 0.368, 17.316], [2.862, 2.906, 7.291], [1.826, 6.92, 8.644], [10.411, 3.842, 6.201], [2.635, 4.296, 13.362], [6.499, 3.457, 7.524], [7.624, 4.631, 7.568], [4.256, 3.054, 6.369], [7.015, 5.874, 6.744], [8.949, 10.359, 5.828], [4.69, 8.777, 13.496], [7.37, 8.236, 5.703], [1.108, 4.537, 13.897], [3.783, 0.12, 7.398], [2.719, 4.31, 10.082], [3.461, 9.398, 6.367], [5.087, 7.228, 13.637], [7.291, 8.768, 8.909], [8.755, 1.414, 7.894], [0.967, 6.136, 14.182], [0.15, 0.337, 11.088], [8.063, 3.789, 10.301], [0.194, 1.688, 12.001], [3.995, 4.798, 12.656], [2.096, 7.242, 5.498], [6.136, 8.044, 8.019], [7.091, 1.838, 5.765], [8.231, 4.967, 15.981], [9.135, 4.276, 7.114], [0.604, 6.722, 5.985], [6.324, 7.329, 6.555], [3.176, 3.6, 8.749], [5.778, 7.214, 17.524], [3.27, 6.771, 17.439], [7.4, 2.339, 9.98], [7.843, 4.937, 9.132], [9.776, 2.42, 5.619], [7.429, 8.021, 10.314], [1.772, 8.274, 9.599], [1.421, 3.504, 6.784], [3.222, 7.095, 7.82], [9.655, 3.477, 10.303], [3.409, 7.758, 6.342], [8.639, 8.682, 7.95], [7.866, 1.026, 14.637], [4.869, 7.239, 5.833], [3.239, 9.556, 11.464], [10.0, 7.893, 5.72], [8.78, 8.806, 6.301], [8.128, 8.317, 16.011], [7.026, 10.352, 9.157], [7.619, 4.557, 11.634], [0.253, 3.2, 11.438], [10.067, 6.721, 10.967], [1.682, 3.312, 10.743], [5.224, 0.85, 7.173], [3.758, 9.966, 8.859], [1.426, 0.306, 10.043], [3.975, 4.459, 11.07], [0.204, 5.249, 5.364], [0.657, 6.54, 7.602], [2.59, 9.685, 9.972], [5.748, 2.313, 6.652], [9.288, 0.408, 10.24], [6.606, -0.056, 14.781], [6.071, -0.009, 17.578], [8.017, 1.724, 23.412], [1.08, 1.778, 19.812], [7.605, 5.095, 18.133], [4.778, 3.586, 19.223], [4.706, 7.013, 19.374], [3.695, 8.827, 19.098], [0.596, 3.61, 15.038], [2.767, 5.228, 23.405], [10.132, 6.861, 19.306], [10.459, 1.726, 23.354], [5.301, 4.335, 13.416], [8.019, 5.222, 23.407], [2.761, 8.727, 23.409], [10.413, 6.979, 21.398], [9.164, 6.975, 22.984], [0.967, 0.194, 17.787], [6.577, 8.723, 21.884], [3.736, 5.32, 19.585], [9.165, -0.028, 22.986], [0.997, 5.178, 19.782], [7.69, 3.47, 21.595], [8.676, 3.394, 17.965], [9.007, 8.679, 19.506], [3.911, -0.025, 22.984], [5.163, -0.026, 21.4], [7.692, -0.029, 21.598], [2.24, 1.899, 18.14], [5.164, 6.973, 21.398], [3.911, 6.976, 22.981], [3.913, 3.476, 22.986], [10.115, -0.097, 19.282], [8.514, 6.895, 17.938], [6.287, 1.683, 19.691], [1.328, 5.228, 21.878], [7.563, 8.741, 17.979], [6.248, 5.359, 19.653], [6.577, 5.222, 21.883], [7.691, 6.975, 21.596], [5.163, 3.474, 21.401], [10.414, -0.025, 21.399], [1.048, 8.602, 19.372], [10.46, 5.227, 23.352], [2.117, 9.04, 17.535], [3.51, 0.414, 14.009], [3.337, 3.56, 17.803], [2.441, 6.979, 21.59], [2.442, -0.022, 21.593], [0.744, 8.65, 16.034], [6.576, 1.721, 21.884], [7.583, 1.65, 18.124], [1.325, 8.728, 21.879], [3.765, 1.723, 19.522], [4.857, 0.005, 19.242], [10.455, 8.728, 23.354], [1.328, 1.727, 21.881], [2.766, 1.727, 23.41], [0.523, 6.352, 17.531], [3.967, 8.807, 16.168], [8.966, 5.154, 19.642], [6.241, 8.746, 19.686], [5.202, 8.723, 23.352], [9.164, 3.472, 22.982], [5.208, 1.723, 23.358], [5.21, 5.227, 23.358], [8.012, 8.724, 23.417], [2.442, 3.477, 21.595], [4.871, 6.572, 15.128], [10.168, 3.443, 19.384], [10.414, 3.473, 21.396], [4.76, 0.268, 15.641], [2.176, 5.179, 18.133], [9.808, 6.902, 15.832], [0.956, 7.402, 12.252], [0.725, 3.239, 17.689], [8.113, 6.632, 11.754], [7.793, 8.868, 14.208], [6.184, 3.584, 17.689], [9.703, 3.323, 16.262], [0.14, 4.342, 12.567], [8.123, 1.895, 16.028], [9.05, 0.038, 14.209], [9.03, 1.636, 19.591], [9.44, 7.722, 13.492], [6.45, 3.638, 15.085], [7.424, 2.272, 13.708], [6.68, 7.281, 13.368], [10.743, 9.615, 14.226], [5.101, 2.174, 15.654], [8.643, -0.06, 17.815], [0.23, 9.565, 12.046]]}, "run_times": ["melt and quench of 2 cells with the learned potential PET-MAD, 64 runs (164 atoms): 2,116 to 5,305 s each on 4 vCPUs (AMD EPYC, Intel Xeon).", "r²SCAN relaxation, 128 runs (164 atoms): 418 to 20,547 s each on 16 vCPUs (AMD EPYC, Intel Xeon).", "HSE06 single point, 4 runs (164 atoms): 503 to 865 s each on 16 vCPUs (AMD EPYC, Intel Xeon)."]}